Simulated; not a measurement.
{"material": "AlN with Mg on 4.17% of the cation sites and Ta on 2.08% of the cation sites, stress-free", "series": ["AlN with 2 Mg on cation sites and 1 X on cation sites, in a cell of 48 formula units, stress-free: the element X changes", "AlN with 2 X on cation sites and 1 Ta on cation sites, in a cell of 48 formula units, stress-free: the element X changes", "AlN with 2n Mg on cation sites and n Ta on cation sites, in a cell of 48 formula units, stress-free: the number n changes"], "method": "Plane-wave PAW DFT in our DFT code, with static nuclei, in a neutral periodic cell of 48 formula units, Al45Mg2TaN48. Structures were searched with the learned potential PET-MAD, which also proposed the steps, and relaxed on r²SCAN+rVV10's forces at the k-point (¼, ¼, ¼). Values in r²SCAN, PBEsol and LDA are each relaxed again in that functional, on its own lattice, and HSE06's are single points on the r²SCAN+rVV10 structures. Energies, gaps and charges are taken on four k-points that include Γ, after a search for lower electronic states, which also tries spin in the main method, and in the others if the gap is narrow. A gap is between the last filled and the first empty level there, a defect's included. The smooth cutoff is centred at 570 eV, or 510 eV in HSE06. The cell's size and c/a are free, and it keeps its hexagonal or cubic shape. The cations are in one fixed quasi-random arrangement. Coordinations are Hoppe's effective ones, with their weighted bond lengths. The layered structure is the wurtzite's own cell, relaxed with each column's mean buckling held at zero, so it needn't be a minimum. Rock salt and zinc blende have a quasi-random arrangement of their own. Two cells' levels are lined up by the mean electrostatic potential at their N atoms. There is no vibrational, surface or interface energy.", "known_errors": ["The checks against measurements give mean differences, for r²SCAN+rVV10 unless another method is named. Our marks were set beforehand. A value's is in brackets, and changes between compositions or stresses have to be within 50% of their size, with 80% going the right way.", "The lattice constant a, against AlScN and GaScN films: 0.8% off on 13 values (mark 1%); the changes are 31% off; 9 of 9 go the right way. This met our marks.", "The ratio c/a, against AlScN, AlBN, GaScN and ZnMgO films: 0.9% off on 20 values (mark 1.5%); the changes are 33% off; 12 of 12 go the right way. This met our marks.", "The HSE06 gap, against AlScN, AlBN, AlYN and ZnMgO films: 12% off on 13 values (mark 10%); the changes are 39% off; 7 of 8 go the right way. This missed our marks.", "The dopant's share past which rock salt is lower than wurtzite, against where it first appears in films: 33% off on 4 values (mark 25%). This missed our marks. It's 49% against 35 to 40% in AlScN, 37% against 58% in ZnMgO, and 19% against 30% in AlCrN.", "Other dopants weren't checked, nor the effects of vacancies or strain.", "VASP's r²SCAN+rVV10 differs by 1% on 7 energies (of 339 meV per formula unit on average).", "In undoped crystals, on 33 energies (of 350 meV per formula unit on average), the differences from the RPA are 3% for r²SCAN+rVV10, 5% for r²SCAN, 9% for PBEsol, 6% for LDA and 4% for HSE06.", "A doped cell's stress-free phases are searched twice, the second time harder. So a lower form may remain.", "Another quasi-random arrangement of the dopants changed 36 energies between phases by 5% on average, and 27 meV per formula unit at most."], "energy_over_the_wurtzite_phase_meV_per_formula_unit": {"layered hexagonal (held flat)": {"r²SCAN+rVV10": 184.6, "r²SCAN": 194.8, "PBEsol": 152.9, "LDA": 148.3, "HSE06": 183.2, "methods_agree_on_the_sign": "yes"}, "rock salt": {"r²SCAN+rVV10": 265.7, "r²SCAN": 307.6, "PBEsol": 177.2, "LDA": 161.7, "HSE06": 257.5, "methods_agree_on_the_sign": "yes"}, "zinc blende": {"r²SCAN+rVV10": 62.6, "r²SCAN": 62.8, "PBEsol": 58.1, "LDA": 59.2, "HSE06": 67.0, "methods_agree_on_the_sign": "yes"}}, "lowest_of_these": {"r²SCAN+rVV10": "wurtzite", "r²SCAN": "wurtzite", "PBEsol": "wurtzite", "LDA": "wurtzite", "HSE06": "wurtzite"}, "changes": {"from": "AlN, stress-free", "the layered hexagonal (held flat) phase's energy over the wurtzite phase's, in meV per formula unit": {"r²SCAN+rVV10": -32.8, "r²SCAN": -32.6, "PBEsol": -31.8, "LDA": -32.9, "HSE06": -32.7, "methods_agree_on_the_sign": "yes"}, "the rock salt phase's energy over the wurtzite phase's, in meV per formula unit": {"r²SCAN+rVV10": -35.2, "r²SCAN": -34.6, "PBEsol": -31.5, "LDA": -32.3, "HSE06": -32.9, "methods_agree_on_the_sign": "yes"}, "the zinc blende phase's energy over the wurtzite phase's, in meV per formula unit": {"r²SCAN+rVV10": 14.7, "r²SCAN": 14.5, "PBEsol": 13.6, "LDA": 14.1, "HSE06": 14.7, "methods_agree_on_the_sign": "yes"}, "the wurtzite phase's gap, in eV": {"r²SCAN+rVV10": -1.45, "r²SCAN": -1.45, "PBEsol": -1.1, "LDA": -1.43, "HSE06": -1.28, "methods_agree_on_the_sign": "yes"}, "the wurtzite phase's last filled and first empty levels, in eV": {"HSE06": [0.25, -1.03]}}, "phases": {"wurtzite": {"search": "PET-MAD relaxed 51 starts, of which 51 kept this phase, and r²SCAN+rVV10 refined 2.", "r²SCAN+rVV10": {"a_A": 3.123, "c_A": 4.985, "c_over_a": 1.596, "mean_u": 0.3826, "least_and_most_buckling_of_a_column_A": [0.51, 0.61], "volume_per_cation_site_A3": 21.05, "by_element": {"Al": {"coordination": 4.0, "bond_A": 1.89, "bader_charge_e": 2.5}, "Mg": {"coordination": 4.0, "bond_A": 2.034, "bader_charge_e": 1.69}, "Ta": {"coordination": 4.0, "bond_A": 1.94, "bader_charge_e": 2.53}, "N": {"coordination": 4.0, "bond_A": 1.895, "bader_charge_e": -2.47}}}, "r²SCAN": {"a_A": 3.127, "c_A": 4.992}, "PBEsol": {"a_A": 3.132, "c_A": 4.994}, "LDA": {"a_A": 3.108, "c_A": 4.954}, "gap_eV": {"r²SCAN+rVV10": 3.44, "r²SCAN": 3.45, "PBEsol": 3.01, "LDA": 2.99, "HSE06": 4.35}}, "layered hexagonal (held flat)": {"r²SCAN+rVV10": {"a_A": 3.307, "c_A": 4.154, "c_over_a": 1.256, "mean_u": 0.5, "least_and_most_buckling_of_a_column_A": [0.0, 0.0], "volume_per_cation_site_A3": 19.68, "by_element": {"Al": {"coordination": 4.7, "bond_A": 1.947, "bader_charge_e": 2.53}, "Mg": {"coordination": 4.9, "bond_A": 2.066, "bader_charge_e": 1.71}, "Ta": {"coordination": 4.8, "bond_A": 1.99, "bader_charge_e": 2.58}, "N": {"coordination": 4.7, "bond_A": 1.952, "bader_charge_e": -2.49}}}, "r²SCAN": {"a_A": 3.311, "c_A": 4.161}, "PBEsol": {"a_A": 3.319, "c_A": 4.161}, "LDA": {"a_A": 3.293, "c_A": 4.122}, "gap_eV": {"r²SCAN+rVV10": 2.48, "r²SCAN": 2.49, "PBEsol": 2.12, "LDA": 2.1, "HSE06": 3.33}, "last_filled_and_first_empty_levels'_shifts_from_the_wurtzite_phase_eV": {"HSE06": [1.01, -0.01]}}, "rock salt": {"search": "PET-MAD relaxed 51 starts, of which 51 kept this phase, and r²SCAN+rVV10 refined 2.", "r²SCAN+rVV10": {"a_A": 4.058, "volume_per_cation_site_A3": 16.71, "by_element": {"Al": {"coordination": 5.9, "bond_A": 2.022, "bader_charge_e": 2.54}, "Ta": {"coordination": 6.0, "bond_A": 2.056, "bader_charge_e": 2.68}, "Mg": {"coordination": 6.0, "bond_A": 2.11, "bader_charge_e": 1.71}, "N": {"coordination": 5.9, "bond_A": 2.026, "bader_charge_e": -2.51}}}, "r²SCAN": {"a_A": 4.063}, "PBEsol": {"a_A": 4.069}, "LDA": {"a_A": 4.034}, "gap_eV": {"r²SCAN+rVV10": 2.55, "r²SCAN": 2.57, "PBEsol": 2.13, "LDA": 2.1, "HSE06": 3.36}, "last_filled_and_first_empty_levels'_shifts_from_the_wurtzite_phase_eV": {"HSE06": [0.72, -0.27]}}, "zinc blende": {"search": "PET-MAD relaxed 51 starts, of which 51 kept this phase, and r²SCAN+rVV10 refined 2.", "r²SCAN+rVV10": {"a_A": 4.389, "volume_per_cation_site_A3": 21.14, "by_element": {"Al": {"coordination": 4.0, "bond_A": 1.892, "bader_charge_e": 2.49}, "Ta": {"coordination": 4.0, "bond_A": 1.937, "bader_charge_e": 2.5}, "Mg": {"coordination": 4.0, "bond_A": 2.031, "bader_charge_e": 1.69}, "N": {"coordination": 4.0, "bond_A": 1.897, "bader_charge_e": -2.46}}}, "r²SCAN": {"a_A": 4.394}, "PBEsol": {"a_A": 4.4}, "LDA": {"a_A": 4.365}, "gap_eV": {"r²SCAN+rVV10": 2.57, "r²SCAN": 2.6, "PBEsol": 2.02, "LDA": 2.03, "HSE06": 3.28}, "last_filled_and_first_empty_levels'_shifts_from_the_wurtzite_phase_eV": {"HSE06": [0.61, -0.47]}}}, "r²SCAN+rVV10_structure_of_the_wurtzite_phase": {"cell_A": [[9.369, 0.0, 0.0], [0.0, 10.818, 0.0], [0.0, 0.0, 9.97]], "fractional_positions": {"Al": "0.0007 0.0014 0.9995; 0.1669 0.2506 0.9987; 0.0017 0.1671 0.2504; 0.1660 0.4156 0.2507; 0.0017 0.0001 0.5004; 0.1680 0.2515 0.4999; 0.0009 0.1674 0.7492; 0.1671 0.4172 0.7493; 0.0005 0.4992 0.9990; 0.1663 0.7501 0.9990; 0.0063 0.6646 0.2527; 0.1654 0.9169 0.2511; 0.9997 0.4986 0.5024; 0.1650 0.7512 0.5012; 0.0012 0.6653 0.7494; 0.1665 0.9174 0.7517; 0.3324 0.0009 0.9977; 0.4999 0.2500 0.0002; 0.3317 0.1679 0.2502; 0.4944 0.4112 0.2513; 0.4985 0.2483 0.5007; 0.3342 0.1645 0.7501; 0.3336 0.4992 0.0005; 0.4967 0.7511 0.9920; 0.3266 0.6652 0.2522; 0.4988 0.9231 0.2520; 0.3312 0.5003 0.5014; 0.4956 0.7530 0.5043; 0.3302 0.6661 0.7487; 0.4990 0.9185 0.7510; 0.6671 0.0008 0.9993; 0.8335 0.2486 0.9986; 0.6668 0.1664 0.2506; 0.8392 0.4111 0.2519; 0.6667 0.9994 0.5010; 0.8335 0.2478 0.5009; 0.6652 0.1654 0.7488; 0.8345 0.4163 0.7496; 0.6662 0.4960 0.9932; 0.8370 0.7522 0.9925; 0.8358 0.9243 0.2528; 0.6686 0.4944 0.5054; 0.8390 0.7537 0.5046; 0.6684 0.6667 0.7505; 0.8345 0.9189 0.7499", "Mg": "0.3323 0.0015 0.4997; 0.4981 0.4153 0.7480", "Ta": "0.6669 0.6674 0.2457", "N": "0.0002 0.0017 0.1897; 0.1653 0.2512 0.1889; 0.0004 0.1669 0.4409; 0.1642 0.4185 0.4398; 0.0001 0.0009 0.6915; 0.1668 0.2504 0.6914; 0.0002 0.1670 0.9402; 0.1665 0.4174 0.9415; 0.9990 0.5005 0.1907; 0.1660 0.7495 0.1896; 0.9980 0.6647 0.4418; 0.1550 0.9104 0.4366; 0.9997 0.4994 0.6921; 0.1646 0.7514 0.6918; 0.0001 0.6659 0.9409; 0.1647 0.9158 0.9436; 0.3321 0.0001 0.1908; 0.5010 0.2478 0.1913; 0.3321 0.1788 0.4351; 0.5015 0.4187 0.4418; 0.3320 0.9978 0.7048; 0.5001 0.2379 0.6870; 0.3331 0.1678 0.9430; 0.4995 0.4166 0.9541; 0.3323 0.5007 0.1932; 0.4944 0.7513 0.1877; 0.3334 0.6680 0.4406; 0.5119 0.9101 0.4367; 0.3217 0.5061 0.6870; 0.5007 0.7495 0.6938; 0.3322 0.6665 0.9409; 0.5013 0.9166 0.9432; 0.6678 0.9995 0.1900; 0.8338 0.2486 0.1901; 0.6678 0.1657 0.4401; 0.8338 0.4150 0.4404; 0.6680 0.9979 0.6918; 0.8332 0.2497 0.6913; 0.6670 0.1662 0.9410; 0.8341 0.4158 0.9417; 0.6685 0.4958 0.1914; 0.8391 0.7534 0.1894; 0.6684 0.6658 0.4401; 0.8339 0.9169 0.4415; 0.6784 0.5063 0.6898; 0.8345 0.7517 0.6934; 0.6676 0.6669 0.9471; 0.8340 0.9176 0.9411"}}, "run_times": ["one phase's search with PET-MAD, and its r²SCAN+rVV10 relaxations in our DFT code, 6 runs (96 atoms): 111 to 302 s each on 8 vCPUs (AMD EPYC, Intel Xeon).", "one route's r²SCAN+rVV10 relaxations and elastic bands in our DFT code, with starts and steps from PET-MAD (96 atoms): 583 s on 8 vCPUs (Intel Xeon).", "r²SCAN+rVV10 single points in our DFT code, with a search for lower electronic states and Bader charges (96 atoms): 510 s on 8 vCPUs (Intel Xeon).", "the phases, bands and saddle relaxed again in r²SCAN, in our DFT code, with steps from PET-MAD (96 atoms): 428 s on 8 vCPUs (Intel Xeon).", "r²SCAN single points in our DFT code, with a search for lower electronic states (96 atoms): 215 s on 8 vCPUs (Intel Xeon).", "the phases, bands and saddle relaxed again in PBEsol, in our DFT code, with steps from PET-MAD (96 atoms): 251 s on 8 vCPUs (Intel Xeon).", "PBEsol single points in our DFT code, with a search for lower electronic states (96 atoms): 234 s on 8 vCPUs (Intel Xeon).", "the phases, bands and saddle relaxed again in LDA, in our DFT code, with steps from PET-MAD (96 atoms): 247 s on 8 vCPUs (Intel Xeon).", "LDA single points in our DFT code, with a search for lower electronic states (96 atoms): 152 s on 8 vCPUs (Intel Xeon).", "HSE06 single points in our DFT code, with a search for lower electronic states (96 atoms): 1,223 s on 16 vCPUs (Intel Xeon)."]}